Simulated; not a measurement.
{"formula": "KGeWO5", "space_group": "C2/c", "property": "effective masses", "method": {"name": "r²SCAN+U without spin–orbit coupling or phonons, as the bare bands' conductivity masses, averaged over each edge's carriers at 300 K", "program": "The DFT code and BoltzTraP2 26.3.1"}, "notes": ["A carrier's mass is the harmonic mean over directions.", "The distance to the next band is the least at one k-point, among the states within 0.1 eV of the edge.", "Spin–orbit coupling on its heavy atoms can change the masses markedly.", "The moments are held in their order, which a real crystal may have lost at 300 K. Another order, even of nearly the same energy, can halve or double a heavy mass.", "These masses can depend strongly on the U, and with the same U two codes differed by a quarter in one of our tests. Real carriers in such a crystal may hop as small polarons, which are left out.", "The remaining notes are on the crystal's structure and ground state.", "The gap in r²SCAN+U may be too narrow, but a U on Mo or W can also open a gap in a crystal that is really a metal.", "The magnetic orders were compared without spin–orbit coupling, which is strong on W, and can change which is lowest.", "r²SCAN+U can choose the wrong magnetic order, or give one to a crystal that really has none.", "A U can give moments to a compound with one d electron that really has none, as it does the metal SrVO₃, and VO₂, whose ions really pair."], "caution": "Some of these results are doubtful; see the notes after them.", "values": {"electron_mass_mₑ": 1.9, "electron_masses_by_direction_mₑ": {"along c": 0.79, "along b": 5.4, "normal to the bc plane": 9.6}, "electron_density_of_states_mass_mₑ": 2.7, "effective_density_of_conduction_states_at_300_K_per_cm3": 1.1e+20, "distance_to_the_next_conduction_band_of_its_spin_eV": 0.06, "hole_mass_mₑ": 6.2, "hole_masses_by_direction_mₑ": {"at 17° from the normal to the bc plane": 4.4, "at 17° from c": 5.8, "along b": 12}, "hole_density_of_states_mass_mₑ": 8.2, "effective_density_of_valence_states_at_300_K_per_cm3": 5.9e+20, "distance_to_the_next_valence_band_of_its_spin_eV": 0.0}, "structure": {"cell": {"a": 6.985, "b": 9.245, "c": 7.452, "beta": 115.26}, "sites": [["K", "4e", 0, 0.33, 0.25], ["Ge", "4e", 0, 0.6914, 0.25], ["W", "4a", 0, 0, 0], ["O", "4e", 0, 0.0484, 0.25], ["O", "8f", 0.0879, 0.2008, 0.6054], ["O", "8f", 0.2037, 0.4266, 0.8985]], "relaxed_in": "r²SCAN+U (U = 3 eV on W)", "starting_structure": "a calculated one from the Alexandria database"}, "ground_state": {"method": "r²SCAN+U", "program": "dft", "energy_above_hull_meV_per_atom": 52, "magnetic_order": "antiferromagnetic"}, "notes_on_the_results": {"notes": ["The magnetic cell is twice as large as the crystal's primitive cell. That folds the bands, so the next band can be the same one, brought from another wavevector."], "on_the_method": {"known_error": "We have no test on magnets or on bands as narrow as its holes', whose masses depend strongly on the functional and the U, and whose real carriers often hop as small polarons."}}, "run_times": {"this_property": ["r²SCAN+U single point with band energies, 7 runs (32 atoms, 90 k-points, spin-polarised): from 33 s (bands at 1 k-point) to 5.5 min (bands at 320 k-points) on 16 vCPUs (Intel Xeon), summing to 19 min.", "BoltzTraP2, band interpolation and Boltzmann transport (32 atoms, 8 bands, 589 irreducible k-points): 19 s on 4 vCPUs (AMD EPYC).", "Together these used 5.0 vCPU-hours."]}}